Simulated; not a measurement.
{"formula": "Sr2Cu3AgAs4", "space_group": "P-4m2", "property": "optical response and colour of a metal", "method": {"name": "r²SCAN", "program": "dft", "known_error": "In our tests on 21 metals, its reflectance near 633 nm missed the measured one by 4 percentage points in the median, but by 19 to 28 in copper, TiN and AuAl₂, and in an earlier test by 38 in VN."}, "notes": ["The spectrum is that of independent particles, without local fields or spin–orbit coupling. The free electrons' damping isn't calculated, but taken as 0.1 eV. The transitions between bands are smeared by 0.1 eV, and their lifetimes, which would smooth peaks and dips, are left out.", "A reflectance is a flat surface's at normal incidence, and the colour is that of its mirror reflection in daylight. They and ε are means over polarisations. The film is free-standing and has that mean ε, and the sunlight is AM1.5G. The sphere is far smaller than the wavelength, and a value for a range is a mean over photon energy. The dip is the lowest clear local minimum from 390 to 750 nm, and its place is only rough.", "r²SCAN puts the filled d bands of Cu too high, so any transitions from them begin too low, in a true metal by some tenths of an eV.", "The lowest plasmon is taken as the first energy at which ε₁ rises through zero with an ε₂ under 2, or under 5 if that zero is sharp. The strongest peak of energy loss can lie far higher. Over 8 eV ε₁ often grazes zero, so the plasmon can be many eV wide, and another zero could have counted. Its energy hasn't been tested against measurement."], "structure": {"cell": {"a": 4.36, "c": 10.239}, "sites": [["Sr", "2g", 0, 0.5, 0.2518], ["Cu", "1a", 0, 0, 0], ["Cu", "2g", 0, 0.5, 0.6194], ["Ag", "1b", 0.5, 0.5, 0], ["As", "1c", 0.5, 0.5, 0.5], ["As", "1d", 0, 0, 0.5], ["As", "2g", 0, 0.5, 0.8567]], "relaxed_in": "r²SCAN", "starting_structure": "a calculated one from the Alexandria database"}, "values": {"unscreened_plasma_energy_of_free_electrons_eV": 4.25, "least_unscreened_plasma_energy_over_polarisations_eV": 2.41, "polarisation_of_plasmon_and_onset": "across c", "lowest_plasmon_eV": 14.31, "interband_onset_eV": null, "reflectance_percent": {"450 nm": 36, "550 nm": 32, "633 nm": 33, "650 nm": 36}, "permittivity_at_633_nm": {"ε1": 3.4, "ε2": 4.2}, "dip_in_reflectance": {"wavelength_nm": 590, "reflectance_percent": 28}, "interband_ε2": {"0.5 eV": 48, "0.75 eV": 27, "1 eV": 16, "1.25 eV": 7.5, "1.5 eV": 5.1, "2 eV": 3.9, "3 eV": 9.8, "5 eV": 8.0}, "colour_CIELAB": {"L*": 63, "a*": -1, "b*": -5, "C*": 5}, "sunlight_absorbed_by_an_opaque_piece_percent": 50, "daylight_through_a_10_nm_film_percent": 50, "width_of_hyperbolic_range_eV": 0.33, "absorption_of_a_small_sphere_in_water_um2_per_um3": {"400 to 700 nm": 17, "700 to 1350 nm": 11}, "mean_interband_ε2_from_800_to_2500_nm": 18}, "ground_state": {"method": "r²SCAN", "program": "dft", "energy_above_hull_meV_per_atom": 16, "magnetic_order": "none"}, "notes_on_the_results": {"notes": ["The free electrons' plasma energy is 4.25 eV (4.9 across c and 2.4 along c). The plasmon is given for light polarised across c, where the crystal conducts best. That polarisation's ε₁ first rises through zero at 2.00 eV, but with an ε₂ of 4.6 that is too damped to count as a plasmon. With such a loss a zero counts only if its width is under a fifth of its energy, and this one's width is 0.55 eV. The lowest zero that is sharp, or has little loss, is the plasmon at 14.31 eV. By axis, the lowest plasmons are: none under 8 eV (a zero at 2.00 eV is too damped) across c and 1.19 eV along c.", "Up to 8 eV, the mean ε₂ of the transitions between bands has a local peak of 12 at 3.5 eV. For light polarised across c, the ε₂ of the transitions between bands is already over 1 at 0.3 eV, the lowest energy that is looked at, so no onset is given. A clear window, in which it stays under 1 just above the plasmon, is looked for only where the plasmon lies under 5 eV.", "At 633 nm, by axis, ε is −0.68 + 4.7i across c and 12 + 3.2i along c. Depending on the polarisation, it reflects 34% across c and 31% along c, a contrast of 3 points.", "Between 0.5 and 5 eV, a small sphere of it in water absorbs with its most prominent peak at 1.85 eV, where its cross-section for each volume is 26 μm² per μm³ and ε is −2.5 + 5.0i for the polarisation that absorbs most. By 5 eV that cross-section has risen further, to 60. The sphere's plasmon needs ε₁ near −3.5 and a small ε₂.", "From 1.32 eV to 1.65 eV the crystal is hyperbolic: ε₁ is negative for one polarisation and positive for another, and in both larger in size than ε₂. The loss matters least at 1.45 eV, where ε is −11 + 7.5i across c and 5.1 + 3.3i along c. Its lower end is set by the positive ε₁, and just beyond it ε is 3.1 + 3.2i along c. Its upper end is set by the negative ε₁, and just beyond it ε is −5.8 + 5.8i across c."]}, "run_times": {"this_property": ["r²SCAN single point with independent-particle optics (10 atoms, 294 k-points, 147-point k-mesh for the optics, 147 bands, k·p interpolation between the k-points): 1.7 min on 4 vCPUs (AMD EPYC)."]}}